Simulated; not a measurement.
{"material": "amorphous SiO₂/largely crystalline HfO₂ with an oxide layer of 50% Ca and 50% Dy", "family": "dipole layers between amorphous silica and largely crystalline hafnia", "design": {"dopant": "Ca", "codopant": "Dy", "share": 50}, "added_cations_1e14_per_cm2": {"Ca": 3.63, "Dy": 3.63}, "method": "Learned potentials made this structure. NEP89 quenched the two films, and PET-MAD relaxed them, and then, with every mass set to 25 u, melted the middle of the stack at 5000 K, held it at 3200 K for 4.5 ps, cooled it to 1400 K in 9 ps and then to 100 K, and relaxed it. r²SCAN in our DFT code at 500 eV (PAW, Γ point, dipole correction) then relaxed it for up to 12 steps, towards 0.12 eV/Å. Atoms tagged 0 stayed where the potentials put them, and those tagged 2 moved as one body. The undoped stacks' and crystalline oxides' values were calculated beforehand in our DFT code, with the same PAW files. A threshold shift is the vacuum step of a blank, which is the same stack with a layer of HfO₂, less this stack's. The learned potential is poor for open 4f shells, so it melted Y in place of Dy, and only the DFT relaxation tells the two apart. There Dy is trivalent, with its 4f electrons held in the core, so their levels are left out of the gap.", "check_against_measurements": "This method missed its check: for six elements, differences between mean shifts were 0.32 V off, where 0.25 was allowed and predicting no change gives 0.44. That supports a large change's direction, and not its size. The other quantities are unchecked. No measured shift was compared for Ca. Measured with Dy alone, in other stacks: about −0.25 V from a 1 nm cap, of which an unknown share reached the interface (Van Elshocht et al., Journal of Vacuum Science and Technology B 27, 209, 2009).", "limits": "There is no silicon channel, gate metal or fixed charge, and the layer was put at the interface by hand. The potentials have no explicit long-range electrostatics. PET-MAD's energies favour large dipoles more than r²SCAN's do, so it probably exaggerates differences between layers. The slab's free faces can set its gap. The melt's height is fixed by an assumed volume for each oxide, which the added thickness mostly repeats.", "note": "This is one small glass. Its step scatters from glass to glass by 0.6 to 1.2 V, depending on the layer, so only the mean of many is a prediction. A state's shares are as our DFT code divides it among the atoms, and another division would give other shares.", "caution": "Some of these results are doubtful; see the notes after them.", "zero_of_the_shifts": "The blank only adds HfO₂ to HfO₂, which should shift nothing, yet its vacuum step lies 0.26 ± 0.05 V from that of the stack with no layer, for an unknown cause. So the zero of these shifts is unsure by about that much, and those from the blank were mostly more negative than the measured ones.", "threshold_shift_of_all_cells_V": {"mean": -0.68, "standard_error": 0.082, "cells": 128, "mean_from_the_stack_with_no_layer": -0.415}, "r2SCAN": {"vacuum_step_hafnia_less_silica_eV": 0.363, "slab_gap_eV": 3.694, "highest_filled_state_shares": {"Si": 0.0, "O": 0.95, "Hf": 0.05, "Dy": 0.0, "Ca": 0.0}, "lowest_empty_state_shares": {"Si": 0.16, "O": 0.67, "Hf": 0.05, "Dy": 0.05, "Ca": 0.08}, "threshold_shift_V": -1.325, "largest_force_left_eV_per_angstrom": 0.098, "dopants": {"Ca": {"effective_coordination_number": 4.28, "oxygen_bond_angstrom": 2.33, "share_of_its_oxygens_on_Si": 0.56, "share_of_its_oxygens_on_Hf": 0.5}, "Dy": {"effective_coordination_number": 5.31, "oxygen_bond_angstrom": 2.253, "share_of_its_oxygens_on_Si": 0.5, "share_of_its_oxygens_on_Hf": 0.55}}, "Si_O_Si_bridges": 42, "oxygens_on_one_Si": 12, "O_O_bonds": 0}, "structure_from_the_learned_potentials": {"cell_angstrom": [10.5, 10.5, 29.0], "elements": "Si O Si O O Si Si O Si O O O O Si O Si O O O O Si O Si O O Si Si Si O O O O Si O O Si O O O Si O O O Si O Si O O O O O O O Si Si O O O O O O O Si Si Si O Si O O Si O O Hf Hf Hf Hf Hf O O O Hf Hf O Hf Hf O O O O O O Hf O O O O O O Hf Hf O Hf O O O O O O Hf O O O Hf O Hf O Hf Hf O O O O O Hf O Hf O O O O O Hf Hf O Hf Hf O O O O O O O O O O O Dy O Ca Dy O Ca Dy Ca O O Dy O O O Ca", "tags": "111100101001000000000101111000010101001010100010101100110001111111110011222122222111221121121212111112121112121222121121221212121221122121112122111111111111111111", "positions_angstrom": [[6.715, 4.741, 9.065], [2.521, 3.355, 10.126], [10.072, 2.73, 13.11], [1.051, 2.822, 13.703], [0.617, 8.298, 5.811], [5.634, 7.336, 8.491], [3.715, 4.483, 10.44], [6.863, 6.361, 8.941], [9.976, 7.957, 13.489], [8.092, 10.269, 7.887], [0.619, 5.64, 5.946], [5.01, 7.861, 9.878], [3.835, 1.949, 5.32], [0.667, 4.243, 6.776], [4.625, 6.351, 7.665], [8.202, 0.136, 6.292], [4.425, 3.103, 7.562], [7.179, 9.641, 5.48], [0.771, 4.534, 8.375], [8.822, 2.155, 8.521], [4.677, 1.736, 8.4], [5.179, 4.415, 9.592], [8.435, 2.931, 7.154], [2.665, 9.108, 9.902], [4.105, 4.26, 11.971], [3.652, 7.763, 13.764], [2.618, 1.802, 10.532], [1.352, 7.004, 6.406], [7.817, 1.752, 6.169], [5.42, 7.312, 5.319], [9.778, 3.491, 6.454], [1.046, 9.837, 18.252], [3.579, 0.453, 5.963], [7.305, 2.459, 12.028], [2.006, 3.444, 6.344], [3.944, 8.672, 10.828], [9.753, 10.49, 5.812], [1.272, 7.04, 8.04], [0.829, 7.871, 12.528], [5.799, 8.831, 5.885], [4.867, 9.818, 11.475], [2.869, 7.014, 5.858], [1.442, 0.918, 9.854], [7.788, 0.97, 8.935], [6.238, 1.427, 8.724], [0.658, 9.84, 6.308], [7.71, 4.351, 10.269], [2.009, 0.063, 5.754], [0.231, 6.428, 10.309], [0.725, 9.852, 7.917], [8.106, 0.502, 10.443], [9.728, 6.639, 14.364], [3.978, 0.544, 7.541], [3.627, 3.347, 6.166], [10.44, 7.777, 11.143], [0.093, 9.12, 10.275], [5.976, 8.555, 7.478], [4.214, 4.76, 5.567], [7.401, 4.099, 7.677], [2.838, 1.426, 12.066], [10.02, 9.266, 14.388], [4.115, 1.522, 9.9], [7.979, 3.992, 11.799], [1.303, 5.87, 9.183], [8.12, 0.987, 12.0], [8.901, 10.111, 17.299], [1.276, 9.856, 9.436], [9.61, 3.763, 11.942], [4.566, 9.791, 5.402], [4.319, 6.324, 6.062], [9.658, 1.226, 12.537], [2.786, 5.746, 9.87], [6.843, 4.422, 22.149], [9.43, 2.669, 23.248], [4.18, 9.672, 23.241], [2.492, 0.889, 18.51], [9.432, 9.669, 23.245], [8.283, 0.923, 23.673], [5.434, 6.17, 21.665], [2.712, 6.171, 21.86], [1.596, 4.422, 22.152], [5.552, 6.274, 19.528], [4.044, 0.744, 19.796], [10.326, 2.586, 19.573], [9.429, 6.168, 23.247], [5.474, 4.425, 23.624], [6.153, 10.196, 17.618], [4.219, 4.655, 19.209], [0.223, 7.924, 23.614], [4.177, 7.762, 19.014], [1.365, 8.106, 16.423], [1.596, 7.922, 22.144], [0.992, 0.746, 15.783], [8.282, 4.422, 23.676], [6.5, 2.674, 18.022], [0.223, 4.418, 23.622], [9.094, 3.028, 14.392], [9.112, 1.024, 19.705], [0.176, 6.086, 19.527], [2.561, 4.163, 18.194], [1.188, 2.543, 18.035], [6.845, 7.917, 22.146], [5.227, 8.098, 14.205], [2.709, 2.674, 21.864], [6.544, 0.884, 19.947], [6.618, 4.326, 20.003], [9.041, 2.556, 17.617], [0.185, 2.664, 21.666], [5.185, 2.647, 19.524], [7.964, 6.168, 21.854], [6.543, 8.069, 20.05], [5.43, 2.68, 21.664], [6.846, 0.922, 22.146], [2.709, 9.673, 21.852], [5.28, 9.636, 19.349], [5.472, 0.924, 23.613], [7.761, 1.007, 18.199], [2.282, 8.158, 18.27], [8.283, 7.915, 23.673], [1.434, 4.287, 19.951], [7.959, 2.674, 21.859], [3.033, 7.926, 23.671], [9.378, 4.476, 19.342], [4.18, 2.674, 23.25], [1.406, 7.803, 20.042], [1.594, 0.922, 22.146], [3.725, 2.475, 18.032], [3.033, 0.92, 23.672], [6.788, 6.093, 18.093], [0.182, 9.673, 21.66], [5.474, 7.922, 23.617], [8.469, 4.935, 14.804], [0.058, 9.656, 16.395], [3.032, 4.425, 23.681], [4.181, 6.172, 23.25], [7.709, 4.346, 18.062], [5.432, 9.668, 21.657], [3.616, 7.694, 12.088], [4.508, 1.125, 14.396], [1.752, 6.098, 18.006], [0.189, 6.167, 21.667], [1.363, 1.163, 20.106], [0.223, 0.917, 23.62], [7.956, 9.669, 21.864], [9.013, 7.907, 12.066], [7.171, 4.554, 16.078], [2.984, 6.368, 14.314], [0.242, 2.812, 16.076], [7.516, 5.01, 12.934], [6.557, 8.42, 12.388], [5.091, 1.265, 12.401], [2.189, 4.167, 16.123], [3.177, 4.011, 13.968], [1.172, 6.12, 15.732], [1.683, 0.3, 13.669], [9.674, 7.356, 18.58], [7.151, 0.043, 12.836], [4.726, 9.925, 15.666], [9.928, 4.867, 16.214], [3.528, 9.785, 17.614], [2.958, 9.11, 14.367], [9.746, 9.335, 19.645]]}, "structure_after_r2SCAN": {"cell_angstrom": [10.5, 10.5, 29.0], "elements": "Si O Si O O Si Si O Si O O O O Si O Si O O O O Si O Si O O Si Si Si O O O O Si O O Si O O O Si O O O Si O Si O O O O O O O Si Si O O O O O O O Si Si Si O Si O O Si O O Hf Hf Hf Hf Hf O O O Hf Hf O Hf Hf O O O O O O Hf O O O O O O Hf Hf O Hf O O O O O O Hf O O O Hf O Hf O Hf Hf O O O O O Hf O Hf O O O O O Hf Hf O Hf Hf O O O O O O O O O O O Dy O Ca Dy O Ca Dy Ca O O Dy O O O Ca", "tags": "111100101001000000000101111000010101001010100010101100110001111111110011222122222111221121121212111112121112121222121121221212121221122121112122111111111111111111", "positions_angstrom": [[6.684, 4.742, 9.045], [2.504, 3.362, 10.096], [9.995, 2.753, 13.039], [0.96, 2.832, 13.654], [0.617, 8.298, 5.811], [5.634, 7.336, 8.491], [3.69, 4.484, 10.445], [6.863, 6.361, 8.941], [9.823, 8.003, 13.419], [8.092, 10.269, 7.887], [0.619, 5.64, 5.946], [4.998, 7.877, 9.863], [3.835, 1.949, 5.32], [0.667, 4.243, 6.776], [4.625, 6.351, 7.665], [8.202, 0.136, 6.292], [4.425, 3.103, 7.562], [7.179, 9.641, 5.48], [0.771, 4.534, 8.375], [8.822, 2.155, 8.521], [4.677, 1.736, 8.4], [5.147, 4.439, 9.58], [8.435, 2.931, 7.154], [2.664, 9.129, 9.861], [4.076, 4.219, 11.968], [3.533, 7.763, 13.714], [2.598, 1.814, 10.515], [1.352, 7.004, 6.406], [7.817, 1.752, 6.169], [5.42, 7.312, 5.319], [9.778, 3.491, 6.454], [0.78, 9.858, 18.145], [3.579, 0.453, 5.963], [7.253, 2.458, 11.979], [2.006, 3.444, 6.344], [3.919, 8.681, 10.808], [9.753, 10.49, 5.812], [1.272, 7.04, 8.04], [0.715, 7.821, 12.529], [5.799, 8.831, 5.885], [4.82, 9.826, 11.478], [2.869, 7.014, 5.858], [1.426, 0.935, 9.82], [7.788, 0.97, 8.935], [6.238, 1.427, 8.724], [0.658, 9.84, 6.308], [7.686, 4.306, 10.205], [2.009, 0.063, 5.754], [0.183, 6.427, 10.277], [0.725, 9.852, 7.917], [8.076, 0.477, 10.434], [9.496, 6.719, 14.308], [3.978, 0.544, 7.541], [3.627, 3.347, 6.166], [10.381, 7.773, 11.112], [0.101, 9.124, 10.274], [5.976, 8.555, 7.478], [4.214, 4.76, 5.567], [7.401, 4.099, 7.677], [2.79, 1.423, 12.043], [9.854, 9.347, 14.256], [4.1, 1.533, 9.892], [7.931, 3.985, 11.74], [1.282, 5.872, 9.185], [8.058, 0.984, 11.984], [8.652, 10.176, 17.146], [1.269, 9.869, 9.432], [9.563, 3.774, 11.856], [4.566, 9.791, 5.402], [4.319, 6.324, 6.062], [9.598, 1.235, 12.495], [2.756, 5.751, 9.882], [6.535, 4.462, 22.018], [9.122, 2.709, 23.116], [3.872, 9.711, 23.109], [2.222, 0.927, 18.387], [9.124, 9.709, 23.114], [7.975, 0.962, 23.542], [5.126, 6.21, 21.533], [2.404, 6.211, 21.729], [1.288, 4.462, 22.02], [5.279, 6.313, 19.397], [3.754, 0.772, 19.673], [10.047, 2.622, 19.458], [9.121, 6.208, 23.116], [5.166, 4.465, 23.493], [5.909, 10.212, 17.51], [3.946, 4.698, 19.102], [-0.084, 7.964, 23.482], [3.904, 7.786, 18.875], [1.129, 8.15, 16.287], [1.288, 7.962, 22.013], [0.83, 0.772, 15.73], [7.974, 4.462, 23.544], [6.233, 2.713, 17.889], [-0.085, 4.457, 23.49], [8.962, 3.071, 14.269], [8.825, 1.066, 19.572], [-0.103, 6.127, 19.394], [2.301, 4.209, 18.105], [0.934, 2.596, 17.934], [6.537, 7.957, 22.014], [5.099, 8.086, 14.182], [2.401, 2.714, 21.732], [6.256, 0.926, 19.808], [6.343, 4.368, 19.862], [8.79, 2.6, 17.477], [-0.123, 2.704, 21.534], [4.92, 2.679, 19.4], [7.656, 6.208, 21.722], [6.261, 8.106, 19.91], [5.123, 2.72, 21.533], [6.539, 0.962, 22.014], [2.401, 9.712, 21.721], [5.008, 9.671, 19.248], [5.164, 0.963, 23.481], [7.502, 1.055, 18.066], [2.015, 8.183, 18.156], [7.975, 7.955, 23.542], [1.144, 4.34, 19.827], [7.651, 2.714, 21.728], [2.725, 7.966, 23.54], [9.099, 4.518, 19.21], [3.872, 2.713, 23.119], [1.126, 7.828, 19.91], [1.286, 0.962, 22.015], [3.462, 2.517, 17.927], [2.725, 0.96, 23.54], [6.482, 6.115, 17.925], [-0.126, 9.713, 21.529], [5.166, 7.962, 23.485], [8.295, 4.965, 14.722], [-0.17, 9.703, 16.295], [2.724, 4.465, 23.55], [3.874, 6.212, 23.118], [7.434, 4.386, 17.947], [5.124, 9.708, 21.526], [3.547, 7.686, 12.035], [4.417, 1.12, 14.384], [1.486, 6.134, 17.865], [-0.119, 6.207, 21.536], [1.068, 1.202, 19.965], [-0.085, 0.957, 23.488], [7.648, 9.709, 21.732], [8.921, 7.94, 11.958], [6.958, 4.55, 15.93], [2.852, 6.381, 14.258], [0.041, 2.838, 15.986], [7.438, 5.052, 12.81], [6.472, 8.422, 12.418], [5.032, 1.288, 12.417], [1.974, 4.197, 16.028], [3.086, 4.031, 13.987], [0.982, 6.155, 15.615], [1.581, 0.345, 13.646], [9.42, 7.395, 18.416], [7.081, 0.055, 12.823], [4.565, 9.902, 15.644], [9.74, 4.902, 16.108], [3.272, 9.816, 17.495], [2.828, 9.118, 14.269], [9.459, 9.366, 19.519]]}, "notes_on_the_results": {"known_limit": "Where our DFT code holds a lanthanide's 4f shell in the core, it uses pslibrary's PAW files with an added f projector. That projector was set by agreement with VASP, so a repeat in VASP isn't wholly independent. "}, "run_times": ["melt and quench of 2 cells with the learned potential PET-MAD, 64 runs (162 atoms): 2,986 to 5,353 s each on 4 vCPUs (AMD EPYC, Intel Xeon).", "r²SCAN relaxation in our DFT code, 128 runs (162 atoms): 137 to 1,012 s each on 16 vCPUs (AMD EPYC, Intel Xeon).", "HSE06 single point in our DFT code, 4 runs (162 atoms): 480 to 729 s each on 16 vCPUs (AMD EPYC)."]}